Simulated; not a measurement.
{"material": "rock-salt MgO with 2 Hf for Mg and 2 Mg vacancies in 16 formula units, in the lowest arrangement found, stress-free", "wanted": "its permittivity, soft modes and gap, as a capacitor's dielectric", "series": ["rock-salt MgO with 2 M for Mg and 2 Mg vacancies in 16 formula units, in the lowest arrangement found, stress-free: M changes", "rock-salt MgO with n times 1 Hf for Mg and 1 Mg vacancy, in the lowest arrangement found, stress-free: the share changes"], "method": "Plane-wave PAW DFT in VASP 6.6.1 (a patched build, r10), at 0 K and without spin, in a neutral periodic cell, Mg₁₂Hf₂O₁₆. It has a cutoff of 600 eV, mostly the GW potentials, a correction for Pulay stress, and 16 k-points, moved a quarter of a step off Γ. The learned potential PET-MAD relaxed all 31 distinct arrangements of the added and missing atoms. It then searched for distortions from 205 shaken starts, and PBEsol relaxed its lowest 5 minima and went on from the lowest. The arrangements had two searches, of which the second and longer favoured symmetric ones, and replaced the first only if PBEsol put it 3 meV per formula unit lower. Each functional relaxed the atoms and the lattice itself, and went on downhill wherever a vibration at Γ was unstable, alone or with a strain, whose stiffness was taken from the learned potential. So only distortions with this cell's period were tried. Force constants are by central differences: along all 87 directions in PBEsol, and along the soft and polar ones (6 in r²SCAN+rVV10 and 6 in the LDA) in the others, with PBEsol's between the rest. Optical permittivities and Born charges are by perturbation theory, which VASP doesn't have for meta-GGAs. So each permittivity that is labelled r²SCAN+rVV10 has that functional's structure and forces, but PBEsol's optical part and Born charges on that structure. For fields of 1 MV/cm, the atoms are relaxed at fixed strain under the field's forces on their zero-field Born charges, with the symmetry that the field leaves. Gaps are on a finer mesh through Γ. A hybrid's is for the r²SCAN+rVV10 structure, as PBEsol's gap there plus the hybrid's change from it on a coarse mesh. The dielectric-dependent hybrid is PBE0 with its share of exact exchange set to 1 over PBEsol's mean optical permittivity there.", "definitions": "Permittivities are relative and at fixed strain, for one domain with classical ions at 0 K, and have no part from moving walls, hopping defects or carriers. a, b and c are the conventional axes of the ideal rock-salt structure, as this cell deforms them. Where it shears them, values along a, b and c are along the three perpendicular directions that lie nearest to them. A mean is a third of the trace. A numerical range is for every force constant being 0.1 eV/Å² stiffer or softer, and a permittivity is given as over a value where a direction that carries a dipole is too flat to resolve. The permittivity between two fields is the change in electric displacement over the change in field, each applied to the relaxed cell. An axis's soft mode is the lowest transverse vibration that gives at least a tenth of the ions' permittivity along it, or else the one that gives most. Where several give about a tenth, a slight change in the forces can change which that is. A negative frequency is an imaginary one. A polar distortion is one that allows a polarisation which the ions on their ideal sites wouldn't, and may be only a dopant's off-centring. Shifts are from the nearest ideal sites, less the anions' mean shift. Their polarisation has no part from the electrons, and includes that of the atoms that move around a dopant or vacancy, which isn't ferroelectricity. Space groups hold within 0.012 Å, and coordinations are Hoppe's effective ones. A cell's framework is the bonds of the cations on Mg's sites, up to 1.3 times each one's mean length. The cell counts as its phase while it keeps most of the ideal framework's bonds, gains few others, and keeps roughly its shape, so it may be tilted, distorted, or rebuilt around a dopant.", "known_errors": ["Against measurements, where the first method is judged by marks that were set beforehand. In these checks alone, a cell with any polar distortion counts as having a 1/ε of 0, since none of the measured crystals is ferroelectric.", "1/ε of rock-salt oxides at room temperature, in r²SCAN+rVV10, PBEsol and the LDA: 4 values are off by a mean 20%, 32% and 29%, or with signs −18%, −32% and −27% (mark 20%). That passes.", "1/ε between undoped oxides or their axes, in r²SCAN+rVV10, PBEsol and the LDA: 20 changes are off by 23%, 24% and 26% of their mean size (mark 50%); the sign is right in 20, 20 and 20 of 20 (mark 80%). That passes. Scored again afterwards, with each polar cell's own permittivity: 20 changes are off by 24%, 26% and 26% of their mean size; the sign is right in 20, 19 and 20 of 20.", "1/ε with doping or alloying, in rutile, perovskites and MgO, where Al in rutile has only a sign, in r²SCAN+rVV10, PBEsol and the LDA: 7 changes are off by 132%, 122% and 136% of their mean size (mark 50%); the sign is right in 8, 5 and 7 of 10 (mark 80%). That misses. Scored again afterwards, with each polar cell's own permittivity: 7 changes are off by 62%, 72% and 63% of their mean size; the sign is right in 8, 6 and 7 of 10.", "The permittivity in a field has no check against measurements for such oxides.", "Undoped oxides' soft modes at room temperature, in r²SCAN+rVV10, PBEsol and the LDA: 11 values are off by a mean 17%, 27% and 15%, or with signs −14%, −27% and −9% (mark 15%). That misses.", "Undoped oxides' lattice constants at room temperature, in r²SCAN+rVV10, PBEsol and the LDA: 12 values are off by a mean 0.2%, 0.3% and 1.2%, or with signs −0.2%, −0.3% and −1.2% (mark 0.5%). That passes.", "Undoped oxides' optical permittivity, which for the first method is PBEsol's on its structure, in r²SCAN+rVV10, PBEsol and the LDA: 7 values are off by a mean 15%, 16% and 15%, or with signs 15%, 16% and 15% (mark 10%). That misses.", "Undoped oxides' gaps, mostly optical ones, in HSE06, the dielectric-dependent hybrid, r²SCAN+rVV10, PBEsol and the LDA: 18 values are off by a mean 8%, 6%, 29%, 42% and 40%, or with signs −2.6%, 3.0%, −29%, −42% and −40% (mark 10%); 11 changes are off by 38%, 20%, 38%, 48% and 43% of their mean size (mark 50%); the sign is right in 10, 11, 10, 9 and 10 of 11 (mark 80%). That passes.", "Measured films of about Mg₁₃Be₃O₁₆ have a permittivity of 18 (Lee and others), nearly twice MgO's, which this method misses: r²SCAN+rVV10 gives about 9.6, against MgO's 9.5.", "A finer k-mesh moved a soft mode's force constant by up to 0.1 eV/Å² in rutile, anatase and SrTiO₃, which is about 3% of a permittivity of 100, and 30% of one of 1,000. Equivalent axes can differ by as much. Four cases were repeated whole on finer meshes, which moved their gaps by under 1%.", "In the first 63 repeats in Quantum ESPRESSO, with other potentials, PBEsol's 1/ε differed by a median 3%. Soft crystals differed more: KTaO₃'s permittivity was about 330 here and 2,500 there, and BaO's 109 and 75.", "A doped cell is one arrangement, and not an average over them. So the arrangement, and the cell's shape, can decide the sign of a change, and of a trend with the share.", "The learned potential slightly favours polar forms. Of the first 135 cells that were searched again from another seed, two ended lower, by 1 and 4 meV per formula unit. "], "static_permittivity_along_a_b_c": {"r²SCAN+rVV10": [13.2, 13.2, 10.2], "PBEsol": [14.2, 14.2, 10.8], "LDA": [13.2, 13.2, 10.2]}, "mean_static_permittivity": {"r²SCAN+rVV10": 12.2, "PBEsol": 13.1, "LDA": 12.2}, "principal_static_permittivities": {"r²SCAN+rVV10": [9.62, 12.8, 14.1], "PBEsol": [10.2, 13.9, 15.2], "LDA": [9.63, 12.9, 14.1]}, "optical_permittivity_along_a_b_c": {"PBEsol on the r²SCAN+rVV10 structure": [3.45, 3.45, 3.46], "PBEsol": [3.45, 3.45, 3.47], "LDA": [3.42, 3.42, 3.43]}, "along b (the most polarisable axis in PBEsol)": {"static_permittivity's_numerical_range": {"r²SCAN+rVV10": [13.0, 13.3], "PBEsol": [14.0, 14.4], "LDA": [13.1, 13.3]}, "permittivity_between_fields_of_±1_MV_per_cm": {"r²SCAN+rVV10": 13.1, "PBEsol": 14.2, "LDA": 13.2}, "polarisation_gained_in_each_field_uC_per_cm2": {"r²SCAN+rVV10": [1.07, 1.07], "PBEsol": [1.17, 1.17], "LDA": [1.08, 1.08]}, "energy_stored_in_each_field_J_per_cm3": {"r²SCAN+rVV10": [0.53, 0.53], "PBEsol": [0.59, 0.59], "LDA": [0.54, 0.54]}}, "soft_mode_along_a_b_c_per_cm": {"r²SCAN+rVV10": [241, 241, 368], "PBEsol": [229, 229, 353], "LDA": [239, 239, 383]}, "its_share_of_the_ions'_permittivity": {"r²SCAN+rVV10": [0.21, 0.21, 0.12], "PBEsol": [0.22, 0.22, 0.12], "LDA": [0.19, 0.19, 0.22]}, "the_cell's_lowest_and_highest_optical_vibration_per_cm": {"PBEsol": [123, 713]}, "gap_eV": {"r²SCAN+rVV10": 4.91, "PBEsol": 4.34, "LDA": 4.31, "HSE06": 6.12, "dielectric-dependent hybrid": 7.29}, "dielectric-dependent_hybrid's_share_of_exact_exchange": 0.29, "space_group": {"r²SCAN+rVV10": "C2/m", "PBEsol": "C2/m", "LDA": "C2/m"}, "a_b_c_A": {"r²SCAN+rVV10": [4.276, 4.276, 4.152], "PBEsol": [4.298, 4.298, 4.17], "LDA": [4.249, 4.249, 4.128]}, "angles_deg": {"r²SCAN+rVV10": [90.4, 90.4, 89.7], "PBEsol": [90.2, 90.2, 89.8], "LDA": [90.4, 90.4, 89.7]}, "volume_per_formula_unit_A3": {"r²SCAN+rVV10": 18.98, "PBEsol": 19.25, "LDA": 18.63}, "mean_polar_shift_of_Mg_along_a_b_c_A": {"r²SCAN+rVV10": [0.0, 0.0, 0.0], "PBEsol": [0.0, 0.0, 0.0], "LDA": [0.0, 0.0, 0.0]}, "what_explains_them_in_r²SCAN+rVV10": {"by_element": {"Mg": {"mean_bond_A": 2.091, "shortest_bond_A": 1.989, "coordination": 5.8, "largest_shift_A": 0.15, "mean_PBEsol_born_charge_along_a_b_c_e": [2.02, 2.02, 2.01]}, "Hf": {"mean_bond_A": 2.079, "shortest_bond_A": 1.983, "coordination": 5.6, "largest_shift_A": 0.21, "mean_PBEsol_born_charge_along_a_b_c_e": [4.45, 4.45, 4.72]}, "O": {"largest_shift_A": 0.21, "mean_PBEsol_born_charge_along_a_b_c_e": [-2.07, -2.07, -2.1]}}, "framework's_bonds": {"ideal": 84, "lost": 0, "new": 0}, "valence_edge": {"over_the_mean_potential_at_the_oxygen_cores_eV": 121.8, "elements'_shares": {"O": 0.96}}, "conduction_edge": {"over_the_mean_potential_at_the_oxygen_cores_eV": 126.71, "elements'_shares": {"Hf": 0.77, "O": 0.21}}}, "changes": {"from": "rock-salt MgO, stress-free", "1000 over the mean static permittivity": {"r²SCAN+rVV10": -23.6, "PBEsol": -22.6, "LDA": -24.4, "methods_agree_on_the_sign": "yes"}, "the permittivity between fields of ±1 MV/cm along the most polarisable axis": {"r²SCAN+rVV10": 3.63, "PBEsol": 4.1, "LDA": 3.8, "methods_agree_on_the_sign": "yes"}, "the gap, in eV": {"r²SCAN+rVV10": -0.84, "PBEsol": -0.31, "LDA": -0.73, "HSE06": -0.54, "dielectric-dependent hybrid": -0.82, "methods_agree_on_the_sign": "yes"}}, "r²SCAN+rVV10_structure": {"cell_A": [[4.273, 4.273, 4.126], [4.299, 4.299, -4.179], [-4.253, 4.28, -4.152]], "fractional_positions": {"Mg": "0.2620 0.9880 0.7741; 0.9880 0.2620 0.2259; 0.9948 0.0114 0.9879; 0.2552 0.2386 0.0121; 0.9984 0.7471 0.7610; 0.5126 0.2420 0.7610; 0.2516 0.5029 0.2390; 0.5086 0.0020 0.5000; 0.7374 0.0080 0.2390; 0.7414 0.2480 0.5000; 0.5069 0.4993 0.0121; 0.7431 0.7507 0.9879", "Hf": "0.9692 0.5050 0.5000; 0.2808 0.7450 0.5000", "O": "0.0080 0.9945 0.5000; 0.0075 0.2430 0.7469; 0.0151 0.4990 0.0145; 0.5006 0.0135 0.9855; 0.2425 0.0070 0.2531; 0.4843 0.4803 0.5000; 0.0055 0.7445 0.2610; 0.2445 0.5055 0.7390; 0.2420 0.2555 0.5000; 0.5004 0.2496 0.2509; 0.7496 0.0004 0.7491; 0.4894 0.7602 0.7469; 0.2349 0.7510 0.9855; 0.7606 0.4898 0.2531; 0.7494 0.2365 0.0145; 0.7657 0.7697 0.5000"}}, "run_times": ["a search with the learned potential PET-MAD (30 atoms): 96 s on 16 vCPUs (AMD EPYC).", "a search with the learned potential PET-MAD (30 atoms): 124 s on 32 vCPUs (AMD EPYC).", "PBEsol relaxation in VASP, 6 runs (30 atoms): 79 to 123 s each on 32 vCPUs (AMD EPYC, Intel Xeon).", "PBEsol forces on displaced atoms in VASP, 4 runs (30 atoms): 526 to 723 s each on 32 vCPUs (AMD EPYC, Intel Xeon).", "r²SCAN+rVV10 relaxation in VASP (30 atoms): 631 s on 32 vCPUs (Intel Xeon).", "PBEsol permittivity and Born charges by perturbation theory in VASP, 2 runs (30 atoms): 545 to 596 s each on 32 vCPUs (Intel Xeon).", "r²SCAN+rVV10 forces on displaced atoms in VASP, 3 runs (30 atoms): 482 to 852 s each on 32 vCPUs (AMD EPYC).", "r²SCAN+rVV10 relaxation under constant forces in VASP (30 atoms): 635 s on 32 vCPUs (AMD EPYC).", "r²SCAN+rVV10 levels on a fine mesh in VASP (30 atoms): 281 s on 32 vCPUs (Intel Xeon).", "PBEsol relaxation under constant forces in VASP (30 atoms): 75 s on 32 vCPUs (AMD EPYC).", "PBEsol levels on a fine mesh in VASP, 2 runs (30 atoms): 83 to 149 s each on 32 vCPUs (Intel Xeon).", "LDA relaxation in VASP (30 atoms): 154 s on 32 vCPUs (AMD EPYC).", "LDA forces on displaced atoms in VASP, 2 runs (30 atoms): 100 to 346 s each on 32 vCPUs (AMD EPYC, Intel Xeon).", "LDA permittivity and Born charges by perturbation theory in VASP (30 atoms): 417 s on 32 vCPUs (Intel Xeon).", "LDA relaxation under constant forces in VASP (30 atoms): 115 s on 32 vCPUs (AMD EPYC).", "LDA levels on a fine mesh in VASP (30 atoms): 113 s on 32 vCPUs (Intel Xeon).", "HSE06 single point in VASP (30 atoms): 774 s on 32 vCPUs (Intel Xeon).", "dielectric-dependent hybrid single point in VASP (30 atoms): 1,096 s on 32 vCPUs (Intel Xeon)."]}